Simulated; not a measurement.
{"formula": "Ag3Ga11", "space_group": "Cm", "property": "orbital make-up of the electronic states", "method": {"name": "r²SCAN, with Löwdin's projections of the states", "program": "our DFT code", "known_error": "In our tests on 61 crystals, our DFT code and VASP agreed within 0.05 eV on a centre and 1 point on a share nine times in ten, but another choice of orbitals often changes a share by 10 to 60% of itself, and typically moves a centre by 0.1 eV, or by 0.3 for an early metal's d and 0.7 for a metal's p."}, "notes": ["Our DFT code projects the states on free atoms' orbitals, made orthogonal by Löwdin's method, and our own script averages over energy, so counts and shares are approximate.", "A shell's centre is the mean energy of the middle 80% of its filled states, over all its element's atoms, and its marks are the means around their 10% and 90% points. Its count includes its share of the bonds, so a formally empty shell has one too.", "Energies are from the Fermi level, and states are counted down to −12 eV, or −17 for Ga 4s and Ga 4p. A shell may have gaps between its marks, so its centre is a mean and needn't be a level. Weight in a distant band can pull a mark far out, and the centre too.", "Densities of states are of both spins, and are converged to about 5%, except beside narrow peaks and in dips. Those at the Fermi level are averaged over about 0.1 eV, so beside a steep edge they take in its tail.", "The rest of the states lies in shells that aren't named, such as most elements' outer s, or in no orbital, as between the atoms. Most metals' empty p shells aren't projected on, so their neighbours' counts and shares take in part of that weight."], "caution": "The crystal's structure or ground state is in some doubt; see the notes after the results.", "values": {"filled_shells": {"Ag 4d": {"electrons_per_atom": 9.7, "centre_eV": -5.42, "lower_mark_eV": -6.5, "upper_mark_eV": -4.2}, "Ga 4s": {"electrons_per_atom": 1.2, "centre_eV": -6.06, "lower_mark_eV": -9.9, "upper_mark_eV": -1.5}, "Ga 4p": {"electrons_per_atom": 2.0, "centre_eV": -3.83, "lower_mark_eV": -8.6, "upper_mark_eV": -0.7}}, "states_at_the_fermi_level_per_eV_per_atom": 0.23, "mean_states_per_eV_per_atom_in_ranges_from_the_fermi_level": {"−1.5 to 0 eV": 0.35, "−0.3 to 0 eV": 0.28, "0 to 0.3 eV": 0.24, "0 to 1.5 eV": 0.32}, "shares_at_the_fermi_level_percent": {"Ga 4p": 69, "Ga 4s": 21, "Ag 4d": 4, "the rest": 6}, "states_at_the_fermi_level_per_eV_per_atom_of_its_element": {"Ag 4d": 0.045, "Ga 4s": 0.061, "Ga 4p": 0.2}}, "structure": {"cell": {"a": 10.527, "b": 8.458, "c": 6.451, "beta": 112.12}, "sites": [["Ag", "2a", 0, 0, 0], ["Ag", "2a", 0.3009, 0, 0.1004], ["Ag", "2a", 0.6008, 0, 0.2147], ["Ga", "2a", 0.1595, 0, 0.4426], ["Ga", "2a", 0.4259, 0, 0.7737], ["Ga", "2a", 0.7748, 0, 0.6471], ["Ga", "4b", 0.2752, 0.256, 0.3989], ["Ga", "4b", 0.2078, 0.3365, 0.9497], ["Ga", "4b", 0.4685, 0.2587, 0.2311], ["Ga", "4b", 0.5298, 0.3361, 0.6655]], "relaxed_in": "r²SCAN", "starting_structure": "a calculated one from the Open Quantum Materials Database"}, "ground_state": {"method": "r²SCAN", "program": "our DFT code", "energy_above_hull_meV_per_atom": 95, "magnetic_order": "none"}, "notes_on_the_results": {"notes": ["Within 1.5 eV of the Fermi level the density of states, per eV and atom and averaged over about 0.1 eV, is highest (0.40) at −0.90 eV. Within 1.5 eV of the Fermi level it is lowest (0.22) at +0.10 eV.", "The remaining notes are on the crystal's structure and ground state.", "The crystal's relaxation moved far from the starting structure."]}, "run_times": {"this_property": ["Our DFT code, r²SCAN single point with density of states (14 atoms, 6×6×6 k-mesh, 11×11×11 k-mesh for the density of states): 3.3 min on 16 vCPUs (Intel Xeon)."]}}